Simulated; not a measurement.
{"formula": "LaZrAu2Ga2", "space_group": "P-6m2", "property": "magnetic moments under pressure", "method": {"name": "r²SCAN, from cells of slightly less and more volume with the shape and atoms relaxed, at 0 K", "program": "dft", "known_error": "In our tests of r²SCAN on three strongly magnetic metals, the net moment's fall with pressure was within 12% of the measured one in two of them, but three times too small in YFe₂, and in 29 crystals whose d ln m/d ln V was 1 or more, another meta-GGA found no magnetic order in half, and typically differed by a factor of two in the rest."}, "notes": ["The values leave out spin–orbit coupling."], "caution": "Some of these results are doubtful; see the notes after them.", "structure": {"cell": {"a": 4.474, "c": 7.298}, "sites": [["La", "1a", 0, 0, 0], ["Zr", "1b", 0, 0, 0.5], ["Au", "2h", "1/3", "2/3", 0.2898], ["Ga", "2i", "2/3", "1/3", 0.3023]], "relaxed_in": "r²SCAN", "starting_structure": "a calculated one from the Open Quantum Materials Database"}, "values": {"log_moment_slope_with_log_volume": null, "hydrostatic_bulk_modulus_GPa": null}, "ground_state": {"method": "r²SCAN", "program": "dft", "energy_above_hull_meV_per_atom": 8, "magnetic_order": "ferromagnetic"}, "notes_on_the_results": {"notes": ["Under pressure the cell's shape doesn't follow smoothly, so the numbers that follow may be far off, and don't count as results. With 2% less and more volume (steps of 0.02 in ln V), and the shape and atoms relaxed, in the same magnetic order, the pressure changes by +2.03 and −1.76 GPa, which is a bulk modulus of 94.8 GPa. Each 1% of volume changes a by 0.20% and c by 0.61%. The integral of the spin density's size, which is 0.12 μB per atom, changes by −3.29% when squeezed and by +10.10% when stretched. Those make no single slope, as where the spin state changes. The squeezed side alone gives a d ln m/d ln V of 1.65 and the stretched side 5.05, and neither counts as a result.", "The remaining notes are on the crystal's structure and ground state.", "DFT often gives a metal weak moments that the real one lacks, so this one's may not be real."]}, "run_times": {"this_property": ["r²SCAN relaxation in a fixed cell, 7 runs (6 atoms, 847 k-points, spin-polarised): from 16 s (4 steps) to 86 s (5 steps) on 16 vCPUs, summing to 3.9 min."]}}